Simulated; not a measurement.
{"formula": "Y20Si12C", "space_group": "P2/m", "property": "Bader charges", "method": {"name": "r²SCAN, with Bader's analysis of the density", "program": "our DFT code", "known_error": "In our tests on over 100 crystals, our DFT code's and VASP's mean charges of an element differed by 0.01 e in the median, and by about 0.3 e at most, in perchlorates, where our DFT code's match a calculation with all the electrons."}, "notes": ["Sites are numbered by element in the order of the structure's list, and are given only where an element's atoms differ by 0.05 e or more.", "A Bader charge is not an oxidation state: in a salt it's usually smaller, and in an alloy it also counts how the atoms share the space.", "Our own script averages the atoms' charges, and gives any maximum of the density on a bond between two like atoms of a non-metal or metalloid to those atoms.", "Electrons between the atoms, as in an electride, count as an atom's unless the density has a maximum there."], "values": {"mean_charges_e": {"Y": 1.51, "Si": -2.24, "C": -2.52}, "charges_of_unlike_sites_e": {"Y1": 1.51, "Y2": 1.53, "Y3": 1.5, "Y4": 1.54, "Y5": 1.59, "Y6": 1.42, "Y7": 1.59, "Y8": 1.42, "Si1": -2.2, "Si2": -2.28, "Si3": -2.22, "Si4": -2.27}, "mean_basin_volumes_Å3": {"Y": 17.7, "Si": 34.3, "C": 22.0}, "electrons_outside_the_atoms_per_formula_unit": 0.77}, "structure": {"cell": {"a": 6.428, "b": 14.641, "c": 8.457, "beta": 90}, "sites": [["Y", "2i", 0, 0.3375, 0], ["Y", "2j", 0.5, 0.3283, 0], ["Y", "2k", 0, 0.1705, 0.5], ["Y", "2l", 0.5, 0.1627, 0.5], ["Y", "2m", 0.226, 0, 0.765], ["Y", "2n", 0.2555, 0.5, 0.2561], ["Y", "4o", 0.2266, 0.1176, 0.1179], ["Y", "4o", 0.252, 0.3785, 0.6214], ["Si", "2m", 0.2382, 0, 0.3992], ["Si", "2n", 0.2597, 0.5, 0.8947], ["Si", "4o", 0.2426, 0.1997, 0.8007], ["Si", "4o", 0.2531, 0.3032, 0.3028], ["C", "1a", 0, 0, 0]], "relaxed_in": "r²SCAN", "starting_structure": "a calculated one from the Materials Project"}, "ground_state": {"method": "r²SCAN", "program": "our DFT code", "energy_above_hull_meV_per_atom": 4, "magnetic_order": "none"}, "notes_on_the_results": {"notes": ["The density has maxima away from the nuclei, whose 0.77 electrons per formula unit belong to no atom."]}, "run_times": {"this_property": ["Our DFT code, r²SCAN single point with Bader charges (33 atoms, 120 k-points): 43 s on 16 vCPUs (AMD EPYC)."]}}